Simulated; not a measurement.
{"formula": "Cd12Ge17B8O58", "space_group": "P-4", "property": "relaxed structure and ground state", "method": {"name": "B3LYP", "program": "dft", "in_general": "The crystal is relaxed with density functional theory in a plane-wave PAW code, using B3LYP, a hybrid functional that was fitted to molecules, with a fifth of exact exchange, with spin. DFT starts from a learned potential's guess (PET-MAD or PET-OMat) where that lies near the starting structure, and from the starting structure too where the guess goes far. A few collinear magnetic orders are tried wherever a moment survives, and the relaxation keeps the starting symmetry unless such an order lowers it. All this is at 0 K, for perfectly ordered crystals, without zero-point energy, spin–orbit coupling, a Hubbard U or long-range dispersion forces. Here r²SCAN relaxes each crystal first and searches its magnetic orders. B3LYP then relaxes it again on a coarser k-mesh, and its energy is corrected to the usual mesh by the change that r²SCAN shows between the two. In HSE06, where we tested it, that leaves an error of about 2 meV per atom in an insulator, and up to 20 in a metal. Where both functionals give a crystal no moments and a gap of over 0.15 eV, and r²SCAN shows that the coarser mesh displaces its structure, that is corrected in the same way."}, "structure": {"cell": {"a": 15.131, "c": 4.755}, "sites": [["Cd", "4h", 0.0123, 0.3229, 0.486], ["Cd", "4h", 0.1058, 0.8551, 0.4898], ["Cd", "4h", 0.2429, 0.6398, 0.4971], ["Ge", "1a", 0, 0, 0], ["Ge", "4h", 0.1042, 0.5149, 0.9975], ["Ge", "4h", 0.1919, 0.2825, -0.0014], ["Ge", "4h", 0.2169, 0.4229, 0.4965], ["Ge", "4h", 0.3553, 0.4639, 0.9917], ["B", "4h", 0.0269, 0.1848, 0.9623], ["B", "4h", 0.1175, 0.7085, 0.9752], ["O", "2g", 0, 0.5, 0.1663], ["O", "4h", 0.0215, 0.0953, 0.8025], ["O", "4h", 0.0335, 0.1777, 0.2551], ["O", "4h", 0.0501, 0.7668, 0.849], ["O", "4h", 0.1015, 0.6194, 0.8346], ["O", "4h", 0.1062, 0.2269, 0.8204], ["O", "4h", 0.1144, 0.4345, 0.7305], ["O", "4h", 0.1195, 0.7075, 0.2721], ["O", "4h", 0.1442, 0.348, 0.266], ["O", "4h", 0.1842, 0.5198, 0.2683], ["O", "4h", 0.2045, 0.7378, 0.8417], ["O", "4h", 0.2553, 0.3278, 0.723], ["O", "4h", 0.2819, 0.5023, 0.7256], ["O", "4h", 0.3116, 0.3964, 0.2588], ["O", "4h", 0.3994, 0.559, 0.1569]], "relaxed_in": "B3LYP", "starting_structure": "a measured one from the Crystallography Open Database", "before_relaxation": {"space_group": "P-4", "cell": {"a": 14.928, "c": 4.697}, "sites": [["Cd", "4h", 0.0108, 0.3253, 0.4838], ["Cd", "4h", 0.1064, 0.8537, 0.4898], ["Cd", "4h", 0.2461, 0.6383, 0.4972], ["Ge", "1a", 0, 0, 0], ["Ge", "4h", 0.1045, 0.5136, 0.9999], ["Ge", "4h", 0.192, 0.2827, 0.0009], ["Ge", "4h", 0.2168, 0.4223, 0.4981], ["Ge", "4h", 0.3553, 0.4624, 0.9927], ["B", "4h", 0.0276, 0.1849, 0.9626], ["B", "4h", 0.118, 0.7074, 0.9736], ["O", "2g", 0, 0.5, 0.1767], ["O", "4h", 0.0213, 0.0948, 0.7983], ["O", "4h", 0.0342, 0.1784, 0.2575], ["O", "4h", 0.0495, 0.7655, 0.8474], ["O", "4h", 0.1024, 0.6172, 0.8295], ["O", "4h", 0.1074, 0.2267, 0.8151], ["O", "4h", 0.1132, 0.4326, 0.7297], ["O", "4h", 0.1213, 0.706, 0.2741], ["O", "4h", 0.1432, 0.3491, 0.2665], ["O", "4h", 0.1862, 0.5193, 0.2697], ["O", "4h", 0.2052, 0.7373, 0.8346], ["O", "4h", 0.257, 0.3288, 0.7271], ["O", "4h", 0.2814, 0.5031, 0.7265], ["O", "4h", 0.3128, 0.394, 0.2634], ["O", "4h", 0.3988, 0.5584, 0.1622]]}}, "values": {"volume_Å3_per_atom": 11.46, "density_g_per_cm3": 5.49, "formation_energy_eV_per_atom": -1.804, "band_gap_eV": 3.96, "least_direct_gap_eV": 4.12, "magnetic_order": "none"}, "measured": ["The calculation began from the structure of COD 4326212 (Xu et al., Inorganic Chemistry, 2011, doi:10.1021/ic2008254)."], "notes_on_the_results": {"notes": ["Relaxed Cd₁₂Ge₁₇B₈O₅₈: space group P-4, 95 atoms in the primitive cell, 11.46 Å³ per atom, 5.49 g/cm³", "Neighbours: Cd1 and Cd3 have 7 O at 2.28 to 2.70 Å [1 more O at 3.09 to 3.12 Å]. Cd2 has 8 O (7 at 2.33 to 2.55 and 1 at 2.86 Å). Ge1, Ge2, Ge3 and Ge5 have 4 O at 1.75 to 1.78 Å [GeO₄ tetrahedron, angles 103 to 123°]. Ge4 has 6 O at 1.87 to 1.92 Å [GeO₆ octahedron, angles 85 to 95°]. B1 and B2 have 4 O at 1.40 to 1.56 Å. O1 and O15 have 2 Ge at 1.77 to 1.78 Å (127 to 129° apart). O2, O5 and O6 have 1 B at 1.52 to 1.56 Å, 1 Ge at 1.75 to 1.76 Å (B–O–Ge 118 to 127°) and 2 Cd at 2.33 to 2.69 Å. O3 and O8 have 1 B at 1.40 to 1.41 Å and 3 Cd at 2.28 to 2.48 Å. O4 has 2 B at 1.48 Å (134° apart) and 2 Cd at 2.33 and 2.39 Å. O7, O10, O12 and O13 have 2 Ge at 1.76 to 1.92 Å (122 to 124° apart) and 1 Cd at 2.29 to 2.57 Å. O9 has 2 Ge at 1.77 and 1.92 Å (121° apart) and 1 Cd at 2.29 Å. O11 has 1 B at 1.53 Å, 1 Ge at 1.76 Å (B–O–Ge 125°) and 2 Cd at 2.29 and 2.86 Å. O14 has 2 Ge at 1.76 and 1.87 Å (127° apart) and 1 Cd at 2.70 Å. The shortest Cd–B distance is 3.04 Å, Ge–Ge 3.18 Å, Cd–Cd 3.23 Å and Cd–Ge 3.30 Å.", "Formation energy: −1.804 eV per atom, from hcp Cd (space group P6_3/mmc), Ge (space group Fd-3m), α-rhombohedral B (space group R-3m) and O₂ molecules.", "Magnetism: no moments.", "r²SCAN had relaxed the crystal to 11.10 Å³ per atom.", "Band gap (B3LYP): 3.96 eV, indirect, from Z to Γ. The least direct gap is 4.12 eV, at Γ. On this structure r²SCAN's gap is 2.59 eV, and its least direct gap is 2.76 eV."]}, "run_times": {"this_calculation": ["The learned potential PET-MAD, first guess at the structure, which DFT may not use (95 atoms): 30 s on 4 vCPUs (Intel Xeon).", "r²SCAN single point, 3 runs (95 atoms): from 49 s (12 k-points, spin-polarised) to 98 s (40 k-points) on 16 vCPUs (AMD EPYC), summing to 3.4 min.", "r²SCAN single point (95 atoms, 4 k-points): 38 s on 4 vCPUs (AMD EPYC).", "r²SCAN relaxation (95 atoms, 12 k-points, 6 steps): 2.6 min on 16 vCPUs (Intel Xeon).", "B3LYP relaxation (95 atoms, 4 k-points, 8 steps): 4.2 min on 32 vCPUs (AMD EPYC).", "r²SCAN single point with band energies, 3 runs (95 atoms, 12 k-points): from 37 s (bands at 9 k-points) to 3.4 min (bands at 54 k-points) on 16 vCPUs, summing to 5.7 min.", "B3LYP single point (95 atoms, 4 k-points): 37 s on 32 vCPUs (AMD EPYC).", "Together these used 5.8 vCPU-hours."]}}